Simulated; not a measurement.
{"formula": "TlSb4F13", "space_group": "I-4", "property": "Raman spectrum", "method": {"name": "harmonic modes at Γ, from force constants, Born charges and Raman tensors by perturbation theory in r²SCAN, with Placzek's formula for a powder's areas at 532 nm and 300 K, off resonance", "program": "The DFT code, with our own scripts for the modes, their symmetries and their areas", "known_error": "In our tests on 40 insulators, half of 110 measured Raman lines were met within 1.4%, and nine in ten within 7%; the line of largest area was the one that is measured strongest in 8 of 10 crystals (whose spectra we took from memory), and no efficiency was set against a measured one."}, "notes": ["Strongest means of largest area. Widths aren't calculated, and a narrow line may stand taller.", "Only a few kinds of bond are examined in naming a mode's motion, so it may also stretch others.", "The vibrations are calculated without spin–orbit coupling, which can shift them with such heavy atoms.", "Stability away from Γ wasn't calculated.", "The remaining notes are on the crystal's structure and ground state.", "Without spin–orbit coupling, the gap in r²SCAN of a halide of Tl or Pb is typically about 10% too narrow."], "caution": "Some of these results are doubtful; see the notes after them.", "structure": {"cell": {"a": 9.559, "c": 6.564}, "sites": [["Tl", "2a", 0, 0, 0], ["Sb", "8g", 0.0218, 0.3003, 0.4958], ["F", "2c", 0, 0.5, 0.25], ["F", "8g", 0.0736, 0.8489, 0.6542], ["F", "8g", 0.0813, 0.3676, 0.904], ["F", "8g", 0.0993, 0.7653, 0.2774]], "relaxed_in": "r²SCAN", "starting_structure": "a measured one from the Crystallography Open Database"}, "values": {"lines_allowed_by_symmetry": 38, "strongest_line_cm-1": 536, "strongest_line_percent_of_area": 22, "strongest_line_efficiency_1e-9_per_cm_per_sr": 93, "total_efficiency_1e-9_per_cm_per_sr": 430, "lines": [{"frequency_cm-1": 33, "symmetry": "B", "area_percent_of_strongest": null, "kinetic_energy_and_motion": "F 45%, Sb 33%, Tl 22%"}, {"frequency_cm-1": 34, "symmetry": "E", "area_percent_of_strongest": null, "kinetic_energy_and_motion": "Tl 69%, Sb 19%"}, {"frequency_cm-1": 57, "symmetry": "E", "area_percent_of_strongest": 30, "kinetic_energy_and_motion": "Sb 66%, F 30%; shifts SbF₃ groups"}, {"frequency_cm-1": 58, "symmetry": "A", "area_percent_of_strongest": "<1", "kinetic_energy_and_motion": "Sb 72%, F 28%; shifts SbF₃ groups"}, {"frequency_cm-1": 70, "symmetry": "B", "area_percent_of_strongest": 22, "kinetic_energy_and_motion": "Tl 52%, Sb 31%, F 17%"}, {"frequency_cm-1": 76, "symmetry": "B", "area_percent_of_strongest": 7, "kinetic_energy_and_motion": "F 85%"}, {"frequency_cm-1": 80, "symmetry": "E", "area_percent_of_strongest": 24, "kinetic_energy_and_motion": "F 50%, Sb 46%; shifts SbF₃ groups"}, {"frequency_cm-1": 88, "symmetry": "A", "area_percent_of_strongest": 12, "kinetic_energy_and_motion": "Sb 54%, F 46%; shifts SbF₃ groups"}, {"frequency_cm-1": 96, "symmetry": "B", "area_percent_of_strongest": 3, "kinetic_energy_and_motion": "Sb 65%, F 35%; shifts SbF₃ groups"}, {"frequency_cm-1": 108, "symmetry": "B", "area_percent_of_strongest": "<1", "kinetic_energy_and_motion": "F 73%, Sb 25%; turns SbF₃ groups"}, {"frequency_cm-1": 112, "symmetry": "A", "area_percent_of_strongest": 4, "kinetic_energy_and_motion": "F 58%, Sb 42%; shifts SbF₃ groups"}, {"frequency_cm-1": 112, "symmetry": "E", "area_percent_of_strongest": 5, "kinetic_energy_and_motion": "F 74%, Sb 25%; turns SbF₃ groups"}, {"frequency_cm-1": 123, "symmetry": "E", "area_percent_of_strongest": 3, "kinetic_energy_and_motion": "F 93%; turns SbF₃ groups"}, {"frequency_cm-1": 132, "symmetry": "A", "area_percent_of_strongest": 2, "kinetic_energy_and_motion": "F 66%, Sb 34%; turns SbF₃ groups"}, {"frequency_cm-1": 132, "symmetry": "B", "area_percent_of_strongest": 8, "kinetic_energy_and_motion": "F 95%; turns SbF₃ groups"}, {"frequency_cm-1": 145, "symmetry": "E", "area_percent_of_strongest": 6, "kinetic_energy_and_motion": "F 80%, Sb 20%; turns SbF₃ groups"}, {"frequency_cm-1": 147, "symmetry": "A", "area_percent_of_strongest": 6, "kinetic_energy_and_motion": "F 88%; turns SbF₃ groups"}, {"frequency_cm-1": 175, "symmetry": "B", "area_percent_of_strongest": "<1", "kinetic_energy_and_motion": "F 83%, Sb 17%"}, {"frequency_cm-1": 178, "symmetry": "E", "area_percent_of_strongest": 3, "kinetic_energy_and_motion": "F 93%"}, {"frequency_cm-1": 189, "symmetry": "A", "area_percent_of_strongest": 16, "kinetic_energy_and_motion": "F 80%, Sb 20%; turns SbF₃ groups"}, {"frequency_cm-1": 231, "symmetry": "B", "area_percent_of_strongest": 16, "kinetic_energy_and_motion": "F 95%; bends SbF₃ groups"}, {"frequency_cm-1": 233, "symmetry": "E", "area_percent_of_strongest": 6, "kinetic_energy_and_motion": "F 95%; bends SbF₃ groups"}, {"frequency_cm-1": 237, "symmetry": "A", "area_percent_of_strongest": 6, "kinetic_energy_and_motion": "F 93%; bends SbF₃ groups"}, {"frequency_cm-1": 246, "symmetry": "E", "area_percent_of_strongest": 3, "kinetic_energy_and_motion": "F 84%, Sb 16%; bends SbF₃ groups"}, {"frequency_cm-1": 250, "symmetry": "B", "area_percent_of_strongest": 6, "kinetic_energy_and_motion": "F 87%; bends SbF₃ groups"}, {"frequency_cm-1": 258, "symmetry": "A", "area_percent_of_strongest": 3, "kinetic_energy_and_motion": "F 96%; bends SbF₃ groups"}, {"frequency_cm-1": 263, "symmetry": "A", "area_percent_of_strongest": 11, "kinetic_energy_and_motion": "F 86%; bends SbF₃ groups"}, {"frequency_cm-1": 288, "symmetry": "E", "area_percent_of_strongest": 14, "kinetic_energy_and_motion": "F 96%; bends SbF₃ groups"}, {"frequency_cm-1": 300, "symmetry": "B", "area_percent_of_strongest": 5, "kinetic_energy_and_motion": "F 95%; bends SbF₃ groups"}, {"frequency_cm-1": 450, "symmetry": "E", "area_percent_of_strongest": 10, "kinetic_energy_and_motion": "F 91%; stretches Sb–F antisymmetrically"}, {"frequency_cm-1": 454, "symmetry": "B", "area_percent_of_strongest": 15, "kinetic_energy_and_motion": "F 91%; stretches Sb–F antisymmetrically"}, {"frequency_cm-1": 476, "symmetry": "A", "area_percent_of_strongest": 3, "kinetic_energy_and_motion": "F 87%; stretches Sb–F antisymmetrically"}, {"frequency_cm-1": 484, "symmetry": "B", "area_percent_of_strongest": 3, "kinetic_energy_and_motion": "F 88%; stretches Sb–F antisymmetrically"}, {"frequency_cm-1": 490, "symmetry": "A", "area_percent_of_strongest": 87, "kinetic_energy_and_motion": "F 87%; stretches Sb–F"}, {"frequency_cm-1": 496, "symmetry": "E", "area_percent_of_strongest": 16, "kinetic_energy_and_motion": "F 88%; stretches Sb–F antisymmetrically"}, {"frequency_cm-1": 536, "symmetry": "A", "area_percent_of_strongest": 100, "kinetic_energy_and_motion": "F 86%; stretches Sb–F"}, {"frequency_cm-1": 554, "symmetry": "E", "area_percent_of_strongest": "<1", "kinetic_energy_and_motion": "F 86%; stretches Sb–F symmetrically"}, {"frequency_cm-1": 577, "symmetry": "B", "area_percent_of_strongest": 1, "kinetic_energy_and_motion": "F 85%; stretches Sb–F symmetrically"}], "optical_modes_by_where_symmetry_allows_them": {"Raman": "12A", "Raman and infrared": "13B + 13E"}, "mean_electronic_permittivity": 2.76}, "ground_state": {"method": "r²SCAN", "program": "dft", "energy_above_hull_meV_per_atom": 0, "magnetic_order": "none"}, "notes_on_the_results": {"notes": ["Its lines under 50 cm⁻¹ aren't counted among the strongest, in the shares or in the efficiencies. They lie close to the laser's own line, and their areas go nearly as the inverse square of an unsure frequency. As calculated, and in percent of the strongest line above 50 cm⁻¹, those areas are 41 at 33 and 38 at 34 cm⁻¹.", "The line at 490 cm⁻¹ is 87% as strong as the strongest, so a small error could make them change places.", "In the vibration at 536 cm⁻¹, with the largest move of an atom taken as 0.1 Å, the first-order changes of length include 0.00 to +0.12 Å for Sb–F (1.95 to 1.99 Å long, and changing most at 1.95).", "For the three strongest lines above 50 cm⁻¹, the sites with at least 15% of the kinetic energy are: F4 (72%) in the A line at 536 cm⁻¹; F3 (81%) in the A line at 490 cm⁻¹; Sb (66%) in the E line at 57 cm⁻¹. An element's sites are numbered in the structure's order.", "The polar mode at 33 cm⁻¹ is so soft that a small error in the forces would move it far.", "Polar modes are given at their transverse frequencies, with only the Raman area that is scattered within about 15 cm⁻¹ of those. Their longitudinal and oblique waves scatter at other frequencies, up to 584 cm⁻¹, and are left out of the lines, the total and the shares."]}, "run_times": {"this_property": ["r²SCAN DFPT Γ-point phonons, permittivity and Born charges with their ground state (18 atoms, 32 k-points, further k-points of its own for the field's response): 31 s on 16 vCPUs (AMD EPYC).", "r²SCAN DFPT Raman tensors and χ⁽²⁾ with their ground state (18 atoms, 3×3×3 k-mesh, further k-points of its own for the field's response): 36 s on 16 vCPUs (AMD EPYC).", "Together these used 18 vCPU-minutes."]}}